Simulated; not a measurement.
{"formula": "CaSi", "space_group": "Cmcm", "property": "plasma frequency and Fermi velocity", "method": {"name": "r²SCAN", "program": "The DFT code and BoltzTraP2 26.3.1", "known_error": "In our tests on 28 metals, its plasma frequencies missed the measured ones by 13% in the median and were mostly too high, most of all in the magnets Fe and FeSn, at 1.7 and 2.6 times the measured."}, "notes": ["BoltzTraP2 interpolated the bands from 478 irreducible k-points. The sums over the Fermi surface are at 300 K, without spin–orbit coupling. The plasma frequency is Drude's, unscreened. All electrons are taken to have one mean free path λ, which isn't calculated. Correlations that make electrons heavier are left out.", "The remaining notes are on the crystal's structure and ground state.", "A crystal with this formula and space group has been made, but this one began from another, predicted structure, and needn't have the same arrangement of atoms."], "structure": {"cell": {"a": 4.543, "b": 13.058, "c": 6.415}, "sites": [["Ca", "4c", 0, 0.0468, 0.25], ["Ca", "4c", 0, 0.775, 0.25], ["Si", "8f", 0, 0.4094, 0.0629]], "relaxed_in": "r²SCAN", "starting_structure": "a calculated one from the Alexandria database"}, "values": {"plasma_frequency_eV": 2.5, "rms_fermi_velocity_1e5_m_per_s": 3.69, "resistivity_times_mean_free_path_1e-16_ohm_m2": 31.4, "lowest_plasma_frequency_eV": 1.43, "highest_plasma_frequency_eV": 2.89, "resistivity_times_mean_free_path_along_best_axis_1e-16_ohm_m2": 21.9, "resistivity_times_mean_free_path_along_worst_axis_1e-16_ohm_m2": 70.4}, "ground_state": {"method": "r²SCAN", "program": "dft", "energy_above_hull_meV_per_atom": 22, "magnetic_order": "none"}, "notes_on_the_results": {"notes": ["The plasma frequency is 2.89 eV along c, 2.89 along a and 1.43 along b, with a root mean square of 2.50. On their own k-mesh, these sums have 0.42 states per eV and atom at the Fermi level.", "The resistivity times λ is 21.9 × 10⁻¹⁶ Ω m² along c, 28.2 along a and 70.4 along b, with a harmonic mean of 31.4.", "The remaining notes are on the crystal's structure and ground state.", "The crystal lies 22 meV per atom above another structure of this formula, a measured one (COD 1537395) in space group Cmcm too but with its atoms arranged differently."]}, "run_times": {"this_property": ["r²SCAN single point with band energies (8 atoms, 216 k-points, bands at 80 k-points): 15 s on 4 vCPUs (Intel Xeon).", "r²SCAN single point with band energies, 4 runs (8 atoms, 216 k-points): from 5 s (bands at 192 k-points) to 10 s (bands at 320 k-points) on 16 vCPUs, summing to 31 s.", "BoltzTraP2, band interpolation and Boltzmann transport, 3 runs (8 atoms, 5 bands): from 3 s (80 irreducible k-points) to 4 s (478 irreducible k-points) on 4 vCPUs (AMD EPYC), summing to 11 s.", "Together these used 10 vCPU-minutes."]}}